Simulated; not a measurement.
{"formula": "Ba4FeGa2S6F4", "space_group": "Pnma", "property": "orbital make-up of the electronic states", "method": {"name": "r²SCAN, with Löwdin's projections of the states", "program": "our DFT code", "known_error": "In our tests on 61 crystals, our DFT code and VASP agreed within 0.05 eV on a centre and 1 point on a share nine times in ten, but another choice of orbitals often changes a share by 10 to 60% of itself, and typically moves a centre by 0.1 eV, or by 0.3 for an early metal's d and 0.7 for a metal's p."}, "notes": ["Our DFT code projects the states on free atoms' orbitals, made orthogonal by Löwdin's method, and our own script averages over energy, so counts and shares are approximate.", "A shell's centre is the mean energy of the middle 80% of its filled states, over all its element's atoms, and its marks are the means around their 10% and 90% points. Its count includes its share of the bonds, so a formally empty shell has one too.", "What a shell has below the lowest energy that is counted, as in the 2s bands of N, O and F, is left out, so its count can be short.", "Energies are from the valence-band top, and states are counted down to −12 eV, or −17 for Ba 5p and Ga 4s. A shell may have gaps between its marks, so its centre is a mean and needn't be a level. Weight in a distant band can pull a mark far out, and the centre too.", "The shares of the highest filled and the lowest empty state are means over any states that are degenerate with them. Those within 0.3 eV can differ, since a flatter band nearby can outweigh that state.", "The rest of the states lies in shells that aren't named, such as most elements' outer s, or in no orbital, as between the atoms. Most metals' empty p shells aren't projected on, so their neighbours' counts and shares take in part of that weight.", "The empty d shell of Ba is projected on for the shares, and not for the counts.", "The d shell of Ba is wide enough to take in part of the neighbours' states, so its weight in the filled states can be too high.", "These states are calculated without spin–orbit coupling, which would split Ba 5p.", "The remaining notes are on the crystal's structure and ground state.", "r²SCAN can choose the wrong magnetic order, or give one to a crystal that really has none."], "caution": "The crystal's structure or ground state is in some doubt; see the notes after the results.", "values": {"filled_shells": {"Ba 5p": {"electrons_per_atom": 6.0, "centre_eV": -12.54, "lower_mark_eV": -13.1, "upper_mark_eV": -11.4}, "Fe 3d": {"electrons_per_atom": 6.3, "centre_eV": -3.11, "lower_mark_eV": -4.5, "upper_mark_eV": -0.3}, "Ga 4s": {"electrons_per_atom": 0.9, "centre_eV": -8.59, "lower_mark_eV": -14.2, "upper_mark_eV": -5.3}, "Ga 4p": {"electrons_per_atom": 1.2, "centre_eV": -4.07, "lower_mark_eV": -8.5, "upper_mark_eV": -2.5}, "S 3p": {"electrons_per_atom": 4.9, "centre_eV": -2.8, "lower_mark_eV": -5.3, "upper_mark_eV": -1.4}, "F 2p": {"electrons_per_atom": 5.7, "centre_eV": -5.06, "lower_mark_eV": -5.4, "upper_mark_eV": -4.7}}, "shares_within_0.3_eV_of_the_valence_band_top_percent": {"Fe 3d": 85, "S 3p": 9, "Ba 5d": 1, "Ga 4p": 1, "Ga 4s": 1, "the rest": 2}, "shares_within_0.3_eV_of_the_conduction_band_bottom_percent": {"Fe 3d": 86, "S 3p": 6, "Ba 5d": 2, "Ga 4p": 1, "the rest": 4}, "shares_of_the_highest_filled_state_percent": {"Fe 3d": 83, "S 3p": 11, "Ba 5d": 2, "Ga 4p": 1, "Ga 4s": 1, "the rest": 2}, "shares_of_the_lowest_empty_state_percent": {"Fe 3d": 84, "S 3p": 6, "Ga 4p": 3, "Ga 4s": 1, "Ba 5d": 1, "the rest": 5}, "other_spins_edge_below_the_valence_band_top_eV": 0.93, "other_spins_edge_above_the_conduction_band_bottom_eV": 1.5, "top_and_bottom_have_opposite_spins": false}, "structure": {"cell": {"a": 12.661, "b": 18.922, "c": 6.113}, "sites": [["Ba", "8d", 0.002, 0.0785, 0.2431], ["Ba", "8d", 0.2482, 0.0785, 0.733], ["Fe", "4c", 0.375, 0.25, 0.9974], ["Ga", "4c", 0.0484, 0.25, 0.8634], ["Ga", "4c", 0.2025, 0.25, 0.3607], ["S", "4c", 0.0295, 0.25, 0.2408], ["S", "4c", 0.2208, 0.25, 0.7381], ["S", "8d", 0.0232, 0.6513, 0.2748], ["S", "8d", 0.2266, 0.6514, 0.7204], ["F", "8d", 0.1247, 0.501, 0.4902], ["F", "8d", 0.1255, 0.0019, 0.9902]], "relaxed_in": "r²SCAN", "starting_structure": "a measured one from the Crystallography Open Database"}, "ground_state": {"method": "r²SCAN", "program": "our DFT code", "energy_above_hull_meV_per_atom": 0, "magnetic_order": "ferromagnetic", "kind_of_order_is_decided_in_this_method": false}, "notes_on_the_results": {"notes": ["The highest energy at which Ba 5p holds most of the states is −12.13 eV, with no empty range between that and the next filled states.", "The remaining notes are on the crystal's structure and ground state.", "The magnetic order is undecided, since the lowest states are too close to rank with confidence.", "Without a U, the gap in r²SCAN of a compound with moments on an open d shell can be several times too narrow."]}, "run_times": {"this_property": ["Our DFT code, r²SCAN single point with density of states, 2 runs (68 atoms, 45 k-points, 135-point k-mesh for the density of states, spin-polarised): 13 to 26 min each on 16 vCPUs (AMD EPYC).", "Of these, the runs added for the analysis of the shells (methods run: r²SCAN) used 7.0 vCPU-hours.", "Of these, the runs added for the analysis of the band edges (methods run: r²SCAN) used 3.5 vCPU-hours.", "A calculation may also rest on runs that weren't added for it."]}}